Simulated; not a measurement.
{"formula": "Ag2CdSnS4", "space_group": "I-42m", "property": "Raman spectrum", "method": {"name": "harmonic modes at Γ, from force constants by displacements in r²SCAN+rVV10, and Born charges and Raman tensors by perturbation theory in r²SCAN, with Placzek's formula for a powder's areas at 532 nm and 300 K, off resonance", "program": "The DFT code, with our own scripts for the modes, their symmetries and their areas", "known_error": "In our tests on 40 insulators, half of 110 measured Raman lines were met within 1.4%, and nine in ten within 7%."}, "notes": ["Strongest means of largest area. Widths aren't calculated, and a narrow line may stand taller.", "Stability away from Γ wasn't calculated.", "The values leave out spin–orbit coupling.", "The remaining notes are on the crystal's structure and ground state.", "r²SCAN+rVV10 puts Cu's and Ag's filled d levels too high, so such a compound's gap is typically 0.6 to 1.1 eV too narrow, and can close."], "caution": "Some of these results are doubtful; see the notes after them.", "values": {"lines_allowed_by_symmetry": 14, "strongest_line_cm-1": null, "strongest_line_percent_of_area": null, "strongest_line_efficiency_1e-9_per_cm_per_sr": null, "total_efficiency_1e-9_per_cm_per_sr": null, "lines": [{"frequency_cm-1": 31, "symmetry": "E", "area_percent_of_strongest": null, "kinetic_energy_and_motion": "Ag 48%, Cd 32%"}, {"frequency_cm-1": 42, "symmetry": "B1", "area_percent_of_strongest": null, "kinetic_energy_and_motion": "Ag 90%"}, {"frequency_cm-1": 57, "symmetry": "E", "area_percent_of_strongest": null, "kinetic_energy_and_motion": "Ag 78%"}, {"frequency_cm-1": 65, "symmetry": "B2", "area_percent_of_strongest": null, "kinetic_energy_and_motion": "Cd 59%, Sn 29%"}, {"frequency_cm-1": 124, "symmetry": "B2", "area_percent_of_strongest": null, "kinetic_energy_and_motion": "Ag 60%, Sn 23%"}, {"frequency_cm-1": 127, "symmetry": "E", "area_percent_of_strongest": null, "kinetic_energy_and_motion": "Cd 36%, Sn 33%, Ag 22%"}, {"frequency_cm-1": 201, "symmetry": "E", "area_percent_of_strongest": null, "kinetic_energy_and_motion": "S 81%; stretches Ag–S"}, {"frequency_cm-1": 253, "symmetry": "E", "area_percent_of_strongest": null, "kinetic_energy_and_motion": "S 87%"}, {"frequency_cm-1": 258, "symmetry": "B2", "area_percent_of_strongest": null, "kinetic_energy_and_motion": "S 78%"}, {"frequency_cm-1": 265, "symmetry": "B1", "area_percent_of_strongest": null, "kinetic_energy_and_motion": "S 90%; stretches Ag–S"}, {"frequency_cm-1": 272, "symmetry": "A1", "area_percent_of_strongest": null, "kinetic_energy_and_motion": "S 100%"}, {"frequency_cm-1": 328, "symmetry": "A1", "area_percent_of_strongest": null, "kinetic_energy_and_motion": "S 100%; stretches Sn–S"}, {"frequency_cm-1": 329, "symmetry": "E", "area_percent_of_strongest": null, "kinetic_energy_and_motion": "S 81%, Sn 19%; stretches Sn–S"}, {"frequency_cm-1": 342, "symmetry": "B2", "area_percent_of_strongest": null, "kinetic_energy_and_motion": "S 80%, Sn 20%; stretches Sn–S"}], "optical_modes_by_where_symmetry_allows_them": {"Raman": "2A1 + 2B1", "Raman and infrared": "4B2 + 6E", "neither Raman nor infrared": "A2"}, "mean_electronic_permittivity": 6.94}, "structure": {"cell": {"a": 5.705, "c": 11.887}, "sites": [["Ag", "4d", 0, 0.5, 0.25], ["Cd", "2a", 0, 0, 0], ["Sn", "2b", 0, 0, 0.5], ["S", "8i", 0.24, 0.24, 0.3784]], "relaxed_in": "r²SCAN+rVV10", "starting_structure": "a calculated one from the Alexandria database"}, "ground_state": {"method": "r²SCAN+rVV10", "program": "dft", "energy_above_hull_meV_per_atom": 13, "magnetic_order": "none"}, "notes_on_the_results": {"notes": ["In r²SCAN+rVV10 the least direct gap is only 0.61 eV, which is too small for us to rely on a response of third order. So the lines' areas are unsettled, and nothing that rests on them counts as a value.", "Its lines under 50 cm⁻¹ aren't counted among the strongest, in the shares or in the efficiencies. They lie close to the laser's own line, and their areas go nearly as the inverse square of an unsure frequency. As calculated, and in percent of the strongest line above 50 cm⁻¹, those areas are 7 at 31 and 3 at 42 cm⁻¹.", "By the unsettled areas, the line of largest area above 50 cm⁻¹, at 328 cm⁻¹ and of symmetry A1, has an efficiency of 17104 × 10⁻⁹ per cm and steradian, and 62% of the area of all the transverse lines above 50 cm⁻¹. Together, they have 27676 in the same unit.", "With a least direct gap of only 0.61 eV in r²SCAN+rVV10, the Raman strengths are rough, and in our test a gap of 1.2 eV gave ZnO the wrong strongest line. They grow fast as a gap narrows, so any error in the gap shows in them, and a laser of 2.33 eV that is near the real gap, or above it, gives other strengths, by resonance.", "Polar modes are given at their transverse frequencies, with only the Raman area that is scattered within about 15 cm⁻¹ of those. Their longitudinal and oblique waves scatter at other frequencies, up to 357 cm⁻¹, and are left out of the lines, the total and the shares.", "The remaining notes are on the crystal's structure and ground state.", "Another structure of this formula, one from OQMD in space group Pc, lies 7 meV per atom below the crystal."]}, "run_times": {"this_property": ["r²SCAN+rVV10 finite-difference Γ-point phonons with their ground state (8 atoms, 200 k-points): 66 s on 16 vCPUs (AMD EPYC).", "r²SCAN DFPT permittivity and Born charges with their ground state (8 atoms, 200 k-points, 600-point k-mesh for the density and further k-points of its own for the field's response): 33 s on 16 vCPUs (AMD EPYC).", "r²SCAN DFPT Raman tensors and χ⁽²⁾ with their ground state (8 atoms, 4×4×4 k-mesh, 7×7×7 k-mesh for the density and further k-points of its own for the field's response): 9.2 min on 16 vCPUs (AMD EPYC).", "Together these used 2.9 vCPU-hours."]}}